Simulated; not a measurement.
{"formula": "Hf3Fe2Zn", "space_group": "P4/mmm", "property": "magnetic moments under pressure", "method": {"name": "r²SCAN, from cells of slightly less and more volume with the shape and atoms relaxed, at 0 K", "program": "dft", "known_error": "In our tests of r²SCAN on three strongly magnetic metals, the net moment's fall with pressure was within 12% of the measured one in two of them, but three times too small in YFe₂, and in 29 crystals whose d ln m/d ln V was 1 or more, another meta-GGA found no magnetic order in half, and typically differed by a factor of two in the rest."}, "notes": ["The values leave out spin–orbit coupling.", "The remaining notes are on the crystal's structure and ground state.", "r²SCAN puts the magnetic metals Cr, Fe and Co too low in energy beside many of their compounds, so one that has been made can seem unstable, most of all where that element is among its competing phases.", "r²SCAN can give a metal moments that are too large, or that the real one lacks, and can choose the wrong order."], "caution": "The crystal's structure or ground state is in some doubt; see the notes after the results.", "structure": {"cell": {"a": 3.205, "c": 9.581}, "sites": [["Hf", "1a", 0, 0, 0], ["Hf", "2g", 0, 0, 0.3198], ["Fe", "2h", 0.5, 0.5, 0.1658], ["Zn", "1d", 0.5, 0.5, 0.5]], "relaxed_in": "r²SCAN", "starting_structure": "a calculated one from the Alexandria database"}, "values": {"log_moment_slope_with_log_volume": 2.65, "hydrostatic_bulk_modulus_GPa": 133}, "ground_state": {"method": "r²SCAN", "program": "dft", "energy_above_hull_meV_per_atom": 54, "magnetic_order": "antiferromagnetic", "kind_of_order_is_decided_in_this_method": false}, "notes_on_the_results": {"notes": ["With 2% less and more volume (steps of 0.02 in ln V), and the shape and atoms relaxed, in the same magnetic order, the pressure changes by +2.77 and −2.54 GPa, which is a bulk modulus of 133 GPa. Each 1% of volume changes a by 0.33% and c by 0.34%.", "The integral of the spin density's size, which is 0.68 μB per atom, changes by −5.34% when squeezed and by +5.26% when stretched, so d ln m/d ln V is 2.65.", "The remaining notes are on the crystal's structure and ground state.", "The magnetic order is undecided, since the lowest states are too close to rank with confidence."]}, "run_times": {"this_property": ["r²SCAN relaxation in a fixed cell, 5 runs (12 atoms, 484 k-points, spin-polarised): from 34 s (1 step) to 74 s (4 steps) on 16 vCPUs (AMD EPYC), summing to 4.3 min."]}}